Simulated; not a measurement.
{"formula": "Ga2S3", "space_group": "Cc", "property": "band gap under pressure", "method": {"name": "r²SCAN, from cells of slightly less and more volume with the shape and atoms relaxed, at 0 K", "program": "dft", "known_error": "In our tests of r²SCAN on nine mostly stiff crystals without moments, the gap's dE/d ln V was on average 1.0 eV from the measured one and its dE/dP 7 meV per GPa, though a soft crystal's error per GPa can be many times that."}, "notes": ["The remaining notes are on the crystal's structure and ground state.", "A crystal with this formula and space group has been made, but this one began from another, predicted structure, and needn't have the same arrangement of atoms.", "The gap in r²SCAN is typically 20 to 30% too narrow, by our tests."], "structure": {"cell": {"a": 6.416, "b": 11.271, "c": 6.377, "beta": 108.69}, "sites": [["Ga", "4a", 0, 0.0841, 0], ["Ga", "4a", 0.0325, 0.2531, 0.5038], ["S", "4a", 0.1381, 0.413, 0.3655], ["S", "4a", 0.1489, 0.251, 0.8872], ["S", "4a", 0.1527, 0.0795, 0.3826]], "relaxed_in": "r²SCAN", "starting_structure": "a calculated one from the Materials Project"}, "values": {"gap_slope_with_pressure_meV_per_GPa": 58.4, "gap_slope_with_log_volume_eV": -2.27, "least_direct_gap_slope_with_log_volume_eV": -2.27, "hydrostatic_bulk_modulus_GPa": 38.8}, "measured": ["Measured: bulk modulus 47 GPa (powder, high-pressure X-ray diffraction).", "Measured: bulk modulus 49 GPa (powder, high-pressure X-ray diffraction data of Lai et al.)."], "ground_state": {"method": "r²SCAN", "program": "dft", "energy_above_hull_meV_per_atom": 0, "band_gap_eV": 2.46, "magnetic_order": "none"}, "notes_on_the_results": {"notes": ["With 2% less and more volume (steps of 0.02 in ln V), and the shape and atoms relaxed, the pressure changes by +0.82 and −0.74 GPa, which is a bulk modulus of 38.8 GPa. Each 1% of volume changes a by 0.31%, b by 0.44% and c by 0.22%, and the angles too.", "The r²SCAN gap changes by +45 meV when squeezed and by −45 meV when stretched, so dE/d ln V is −2.27 eV and dE/dP is 58.4 meV per GPa.", "The gap stays direct, so the least direct gap has nearly the same slope."]}, "run_times": {"this_property": ["r²SCAN relaxation in a fixed cell, 7 runs (10 atoms, 192 k-points): from 11 s (1 step) to 29 s (5 steps) on 16 vCPUs (AMD EPYC), summing to 2.1 min.", "r²SCAN single point with band energies, 3 runs (10 atoms, 36 k-points, bands at 58 k-points): 22 to 23 s each on 4 vCPUs (AMD EPYC), summing to 68 s.", "Together these used 38 vCPU-minutes."]}}